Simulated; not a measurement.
{"formula": "NpPu2N3", "space_group": "Immm", "property": "plasma frequency and Fermi velocity", "method": {"name": "r²SCAN", "program": "The DFT code and BoltzTraP2 26.3.1", "known_error": "In our tests on 28 metals, its plasma frequencies missed the measured ones by 13% in the median and were mostly too high, most of all in the magnets Fe and FeSn, at 1.7 and 2.6 times the measured."}, "notes": ["BoltzTraP2 interpolated the bands from 490 irreducible k-points. The sums over the Fermi surface are at 300 K, without spin–orbit coupling. The plasma frequency is Drude's, unscreened. All electrons are taken to have one mean free path λ, which isn't calculated. Correlations that make electrons heavier are left out.", "In reality an actinide's 5f bands are much changed by spin–orbit coupling and by correlation, which are left out, so these figures are only a rough guide wherever those bands reach the Fermi level.", "These are the figures of the magnetic order that is given, and can change much with that order.", "The remaining notes are on the crystal's structure and ground state.", "A partly filled 5f shell has several states in r²SCAN, and a calculation can end in one that is up to 0.1 eV per atom above the lowest, with another gap and another ranking of the magnetic orders. In our tests, r²SCAN's volumes for metals with moments on uranium, plutonium or americium ran from 6% too small to 15% too large.", "The ground state's moments on neptunium and plutonium are the spins alone, without the orbital moments that spin–orbit coupling brings. The real moments on neptunium and plutonium, and their order, may be quite different, and in many such metals they vanish.", "DFT can miss strong correlation in the 5f bands of neptunium and plutonium, so the real states at the Fermi level may be quite different.", "r²SCAN can give a metal moments that are too large, or that the real one lacks, and can choose the wrong order."], "caution": "The crystal's structure or ground state is in some doubt; see the notes after the results.", "structure": {"cell": {"a": 3.501, "b": 4.951, "c": 10.525}, "sites": [["Np", "2a", 0, 0, 0], ["Pu", "4i", 0, 0, 0.3319], ["N", "2d", 0.5, 0, 0.5], ["N", "4j", 0.5, 0, 0.1608]], "relaxed_in": "r²SCAN", "starting_structure": "a calculated one from the Alexandria database"}, "values": {"plasma_frequency_eV": 1.07, "rms_fermi_velocity_1e5_m_per_s": 0.94, "resistivity_times_mean_free_path_1e-16_ohm_m2": 43.1, "lowest_plasma_frequency_eV": 0.52, "highest_plasma_frequency_eV": 1.39, "resistivity_times_mean_free_path_along_best_axis_1e-16_ohm_m2": 23.1, "resistivity_times_mean_free_path_along_worst_axis_1e-16_ohm_m2": 215}, "ground_state": {"method": "r²SCAN", "program": "dft", "energy_above_hull_meV_per_atom": 6, "magnetic_order": "antiferromagnetic"}, "notes_on_the_results": {"notes": ["The plasma frequency is 1.39 eV along b, 1.10 along a and 0.52 along c, with a root mean square of 1.07. On their own k-mesh, these sums have 0.76 states per eV and atom at the Fermi level.", "The resistivity times λ is 23.1 × 10⁻¹⁶ Ω m² along b, 46.1 along a and 215 along c, with a harmonic mean of 43.1.", "The remaining notes are on the crystal's structure and ground state.", "Spin–orbit coupling takes the ground state's density of states at the Fermi level from 0.71 to 0.95 per eV per atom. So large a change may come from a sharp peak, and is then unreliable."]}, "run_times": {"this_property": ["r²SCAN single point with band energies, 5 runs (12 atoms, 480 k-points, spin-polarised): from 80 s (bands at 88 k-points) to 2.9 min (bands at 214 k-points) on 16 vCPUs, summing to 11 min.", "BoltzTraP2, band interpolation and Boltzmann transport, 3 runs (12 atoms, 16 bands): from 4 s (88 irreducible k-points) to 8 s (490 irreducible k-points) on 4 vCPUs (AMD EPYC), summing to 16 s.", "Together these used 2.9 vCPU-hours."]}}